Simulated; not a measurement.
{"formula": "EuIr3Ge7", "space_group": "R-3c", "property": "altermagnetism and spin splitting", "method": {"name": "r²SCAN", "program": "dft", "known_error": "Its classing of a given order agreed with a second analysis for all 137 antiferromagnets in our tests, and r²SCAN overstated the largest splitting by 40% in the one metal that we set against photoemission (Yang et al., arXiv:2405.12575)."}, "notes": ["These values belong to the calculated collinear order, which may well not be the real one, and another order would have others.", "In the calculated order, spins are opposed in all of the Eu–Eu pairs at 5.74 Å and in none at 7.91 Å. The real crystal's pattern can be another.", "The remaining notes are on the crystal's structure and ground state.", "r²SCAN puts Eu's filled 4f levels too high, which narrows the gap of a compound of divalent Eu or closes it, and its volume can be 5% too small. It also binds trivalent Eu too weakly, by about 0.6 eV for each Eu atom beyond its usual error, in our test against measurement.", "r²SCAN can choose the wrong magnetic order in a metal."], "caution": "Some of these results are doubtful; see the notes after them.", "values": {"is_altermagnet": true, "largest_spin_moment_within_a_sphere_μB": 6.65, "wave_type": "g", "mean_splitting_in_the_top_1_eV_of_filled_states_eV": 0.015, "mean_splitting_in_the_bottom_1_eV_of_empty_states_eV": 0.012, "largest_splitting_in_those_filled_states_eV": 0.107, "largest_spin_polarisation_of_a_current_percent": 0, "is_clearly_below_other_sorts_of_order": false, "best_other_order_less_best_altermagnet_meV_per_magnetic_atom": -1.2}, "structure": {"cell": {"a": 7.914, "c": 20.798}, "sites": [["Eu", "6b", 0, 0, 0], ["Ir", "18e", 0.3168, 0, 0.25], ["Ge", "6a", 0, 0, 0.25], ["Ge", "36f", 0.014, 0.2082, 0.1361]], "relaxed_in": "r²SCAN", "starting_structure": "a calculated one from the Materials Project"}, "ground_state": {"method": "r²SCAN", "program": "dft", "energy_above_hull_meV_per_atom": 0, "magnetic_order": "antiferromagnetic"}, "notes_on_the_results": {"notes": ["It is an altermagnet, of g-wave type. No translation or inversion takes one spin's atoms to the other's, but a twofold rotation does. So the two spins' bands are split, with a sign that changes across four surfaces through Γ. Of the orders that were searched, the best that isn't an altermagnet lies within 4 meV per Eu of it, which is too close to rank. That compares the best order of each sort on the structure and k-points of the search's rougher runs, and so leaves out what each gains by relaxing. An order that alternates from cell to cell is no altermagnet. For each of the 3 distinct ways to double the cell, the one that is most like this order was also run, with no atom moved from this order's own relaxed structure. The lowest of those, which alternates across the (001) planes, lies within 4 meV per Eu of it, which is too close to rank. The energy that is given for the best other order counts the lowest of the doubled cells too.", "The splittings leave out spin–orbit coupling, and are between each band and the same band of the other spin at its k-point. A mean splitting is over a mesh of 251 k-points that is skewed to keep off the planes where symmetry allows no splitting. The largest splitting found in the top 1 eV of the filled states is 0.11 eV, between −0.77 and −0.66 eV from the Fermi level, at a point near k = (0.32, 0.22, 0.27). Bands are paired in order of energy, which understates a splitting where they cross. By its symmetry, a current is unpolarised in every direction. Here k is in the reciprocal axes of the conventional cell."]}, "run_times": {"this_property": ["r²SCAN single point with band energies (22 atoms, 320 k-points, bands at 125 k-points, spin-polarised): 77 s on 16 vCPUs (AMD EPYC).", "r²SCAN single point, 4 runs (spin-polarised): from 22 s (22 atoms, 128 k-points) to 2.0 min (44 atoms, 64 k-points) on 16 vCPUs, summing to 4.9 min.", "Together these used 99 vCPU-minutes."]}}